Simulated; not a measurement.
{"formula": "Ba2LaCr2TaO8", "space_group": "P4/mmm", "property": "relaxed structure and formation energy", "method": {"name": "r²SCAN+U (U = 1 eV on Cr)", "program": "dft", "known_error": "On oxides and halides with a U in our tests, it missed measured formation enthalpies by 0.03 eV per atom and volumes by 1% on average. Its competing phases and elements may have used any of our builds. Put on one zero, their energies agreed within 0.13 meV per atom in nine of ten, but about one magnetic run in fifty ended in another state."}, "notes": ["A learned potential took the relaxation's first steps, and DFT finished it. No distortion of lower symmetry was looked for, except any that an order of spins or orbitals brings, so the crystal may be unstable against one.", "The values with spin–orbit coupling rest on a further run, with no atom moved and the spins started along c. All the others leave it out.", "The hull is built from a list of measured and predicted phases of these elements, in the same method. Most of those were relaxed by a learned potential and then loosely by DFT, which in a few left the potential's cell as it was.", "The energies of the metals with a U, and of O₂, F₂ and Cl₂, each have a shift that is fitted to measured formation enthalpies.", "A label such as O1 counts that element's sites, in the structure's order.", "Our list of phases has no other structure of this formula, so none was compared.", "Its gap is called direct or indirect in the zone of the magnetic cell, which is twice as large as the crystal's primitive cell and folds its bands.", "In our tests on oxides, the gap in r²SCAN with a U missed measured ones by 0.5 eV on average, and was about as often too wide as too narrow.", "r²SCAN+U can choose the wrong magnetic order, or give one to a crystal that really has none."], "caution": "Some of these results are doubtful; see the notes after them.", "structure": {"cell": {"a": 4.01, "c": 11.909}, "sites": [["Ba", "2g", 0, 0, 0.3072], ["La", "1a", 0, 0, 0], ["Cr", "2h", 0.5, 0.5, 0.1409], ["Ta", "1d", 0.5, 0.5, 0.5], ["O", "2e", 0, 0.5, 0.5], ["O", "2h", 0.5, 0.5, 0.3355], ["O", "4i", 0, 0.5, 0.135]], "relaxed_in": "r²SCAN+U (U = 1 eV on Cr)", "before_relaxation": {"source": "a calculated one from the Open Quantum Materials Database", "space_group": "P4/mmm", "cell": {"a": 4.035, "c": 11.981}, "sites": [["Ba", "2g", 0, 0, 0.3082], ["La", "1a", 0, 0, 0], ["Cr", "2h", 0.5, 0.5, 0.1467], ["Ta", "1d", 0.5, 0.5, 0.5], ["O", "2e", 0, 0.5, 0.5], ["O", "2h", 0.5, 0.5, 0.3361], ["O", "4i", 0, 0.5, 0.1295]]}}, "values": {"formation_energy_eV_per_atom": -3.065, "energy_above_hull_meV_per_atom": 34, "band_gap_eV": 0.34, "gap_is_direct": true, "least_direct_gap_eV": 0.34, "density_g_per_cm3": 7.17, "volume_Å3_per_atom": 13.68, "magnetic_order": "antiferromagnetic", "kind_of_order_is_decided_in_this_method": true, "net_moment_μB_per_formula_unit": 0.0, "formation_energy_with_spin_orbit_eV_per_atom": -3.064, "band_gap_with_spin_orbit_eV": 0.33, "dimensions_of_bonding": 3, "is_polar": false, "nearest_neighbours_Å": {"Ta–O": 1.96, "Cr–O": 2.01, "La–O": 2.57, "Ba–O": 2.86}, "neighbours": {"Ba": "12 O (4 at 2.86, 4 at 2.87 and 4 at 3.05 Å) [BaO₁₂ cuboctahedron]", "La": "8 O at 2.57 Å [LaO₈ cube]", "Cr": "5 O (4 at 2.01 and 1 at 2.32 Å) [CrO₅ square pyramid]", "Ta": "6 O (2 at 1.96 and 4 at 2.00 Å) [TaO₆ octahedron]", "O1": "2 Ta at 2.00 Å (180° apart) and 4 Ba at 3.05 Å", "O2": "1 Ta at 1.96 Å, 1 Cr at 2.32 Å (Ta–O–Cr 180°) and 4 Ba at 2.86 Å", "O3": "2 Cr at 2.01 Å (176° apart), 2 La at 2.57 Å and 2 Ba at 2.87 Å"}, "shortest_distances_of_other_pairs_Å": {"La–Cr": 3.29, "Cr–Cr": 3.35, "Ba–Cr": 3.46, "Ba–Ta": 3.65, "Ba–La": 3.66}, "lowest_mixture_of_other_formulas": [{"formula": "Ba2CrTaO6", "space_group": "P6_3/mmc", "share_of_atoms": 0.476, "formation_energy_eV_per_atom": -3.176, "structure_is_from": "the Materials Project"}, {"formula": "LaCrO3", "space_group": "Pnma", "share_of_atoms": 0.238, "formation_energy_eV_per_atom": -3.199, "structure_is_from": "the Materials Project"}, {"formula": "Ba2LaTaO6", "space_group": "C2/m", "share_of_atoms": 0.238, "formation_energy_eV_per_atom": -3.465, "structure_is_from": "the Materials Project"}, {"formula": "Cr", "share_of_atoms": 0.048}], "energy_above_that_mixture_meV_per_atom": 34}, "notes_on_the_results": {"notes": ["Through its 12 O, Ba shares faces with 5 Ba, 1 La, 4 Cr and 4 Ta, and corners with 8 Ba and 4 La. Through its 8 O, La shares faces with 2 Ba, edges with 4 La and 8 Cr, and corners with 8 Ba. Through its 5 O, Cr shares faces with 4 Ba, edges with 4 La, and corners with 4 Cr (Cr–O–Cr 176°) and 1 Ta. Through its 6 O, Ta shares faces with 8 Ba, and corners with 2 Cr and 4 Ta (Ta–O–Ta 180°).", "The formation energy is relative to bcc Ba, double hcp La, Cr's fitted energy, bcc Ta and O₂'s fitted energy.", "The lowest calculated mixture of competing phases rests on the fitted energy of Cr, with which that metal's compounds are usually off by 0.1 eV for each of its atoms, and seldom by over 0.3. Alloys and other metal-rich compounds of Cr are left out in r²SCAN+U, and one of them might lower the mixture.", "Occupations of the d shells' natural orbitals, out of 1 for each spin, with U = 1 eV on Cr: Cr, majority 0.98 × 3, 0.78, 0.28 and minority 0.20, 0.13, 0.10, 0.08 × 2.", "The electrons with a U may settle in several states, and this is the lowest that a search found in this cell.", "Spin–orbit coupling changes the gap by at most a third, and on average narrows the direct gaps by under a third of the least one, so the bands are taken not to be inverted by it."]}, "run_times": {"relaxation_and_ground_state": ["The learned potential PET-OMat, first guess at the structure, which DFT may not use (14 atoms): 15 s on 4 vCPUs (AMD EPYC).", "r²SCAN+U single point, 12 runs: from 12 s (14 atoms, 50 k-points, spin-polarised) to 41 s (28 atoms, 50 k-points, spin-polarised, light settings) on 4 vCPUs (AMD EPYC), summing to 4.4 min.", "r²SCAN+U single point, 11 runs (spin-polarised): from 9 s (28 atoms, 75 k-points, light settings) to 25 s (28 atoms, 64 k-points, light settings) on 16 vCPUs, summing to 3.2 min.", "r²SCAN+U search for the lowest filling of the orbitals, 2 runs (spin-polarised, light settings): 16 s (28 atoms, 8 k-points) and 64 s (14 atoms, 16 k-points) on 4 vCPUs (AMD EPYC).", "r²SCAN+U relaxation, 3 runs (spin-polarised, 6 steps): from 25 s (14 atoms, 243 k-points) to 41 s (28 atoms, 100 k-points) on 16 vCPUs, summing to 1.7 min.", "r²SCAN+U single point with band energies, 3 runs (28 atoms, spin-polarised): from 17 s (36 k-points, bands at 10 k-points) to 34 s (100 k-points, bands at 58 k-points) on 16 vCPUs (AMD EPYC), summing to 72 s.", "r²SCAN+U+SOC single point with band energies, 2 runs (28 atoms, 36 k-points): 41 s (bands at 10 k-points) and 70 s (with a search for the band edges over many further k-points) on 16 vCPUs.", "Together these used 2.5 vCPU-hours."]}}